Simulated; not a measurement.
{"formula": "Nb6MoRh", "space_group": "I4/mmm", "property": "Bader charges", "method": {"name": "r²SCAN, with Bader's analysis of the density", "program": "our DFT code", "known_error": "In our tests on over 100 crystals, our DFT code's and VASP's mean charges of an element differed by 0.01 e in the median, and by about 0.3 e at most, in perchlorates, where our DFT code's match a calculation with all the electrons."}, "notes": ["Sites are numbered by element in the order of the structure's list, and are given only where an element's atoms differ by 0.05 e or more.", "A Bader charge is not an oxidation state: in a salt it's usually smaller, and in an alloy it also counts how the atoms share the space.", "Our own script averages the atoms' charges, and gives any maximum of the density on a bond between two like atoms of a non-metal or metalloid to those atoms.", "Electrons between the atoms, as in an electride, count as an atom's unless the density has a maximum there."], "values": {"mean_charges_e": {"Nb": 0.32, "Mo": -0.53, "Rh": -1.41}, "charges_of_unlike_sites_e": {"Nb1": 0.05, "Nb2": 0.46}, "mean_basin_volumes_Å3": {"Nb": 16.4, "Mo": 18.5, "Rh": 20.1}}, "structure": {"cell": {"a": 4.577, "c": 13.074}, "sites": [["Nb", "4e", 0, 0, 0.248], ["Nb", "8g", 0, 0.5, 0.1226], ["Mo", "2a", 0, 0, 0], ["Rh", "2b", 0, 0, 0.5]], "relaxed_in": "r²SCAN", "starting_structure": "a calculated one from the Alexandria database"}, "ground_state": {"method": "r²SCAN", "program": "our DFT code", "energy_above_hull_meV_per_atom": 26, "magnetic_order": "none"}, "run_times": {"this_property": ["Our DFT code, r²SCAN single point with Bader charges (8 atoms, 800 k-points): 30 s on 4 vCPUs (AMD EPYC)."]}}